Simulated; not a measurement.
{"formula": "C15H10Br2ClHgN3O", "space_group": "P-1", "property": "relaxed structure and formation energy", "method": {"name": "r²SCAN+rVV10", "program": "dft", "known_error": "On molecular and organic crystals with hydrogen in our tests, none with a Hubbard U, it put 14 formation energies 0.1 eV per atom below their measured enthalpies, and made volumes 5% too small, on average. Its competing phases and elements may have used any of our builds. Put on one zero, their energies agreed within 0.13 meV per atom in nine of ten, but about one magnetic run in fifty ended in another state."}, "notes": ["The values with spin–orbit coupling rest on a further run, with no atom moved. All the others leave it out.", "The hull is built from a list of measured and predicted phases of these elements, in the same method. Most of those were relaxed by a learned potential and then loosely by DFT, which in a few left the potential's cell as it was.", "The formation energy leaves out zero-point energy, which matters with so much hydrogen, and in our tests those of compounds rich in N–H bonds lay 0.06 to 0.19 eV per atom below their measured enthalpies.", "The cohesive energy is relative to free atoms, and not to free molecules.", "An organic compound can lie far above the hull and still keep, since its bonds change only over high barriers.", "The groups are judged by their atoms' distances, and leave out bonds to metals.", "A label such as C1 counts that element's sites, in the structure's order.", "Our list of phases has no other structure of this formula, so none was compared.", "In a crystal of molecules, the gap in r²SCAN+rVV10 was typically 35 to 45% narrower than by G₀W₀ in our tests."], "values": {"formation_energy_eV_per_atom": -0.104, "energy_above_hull_meV_per_atom": 269, "cohesive_energy_eV_per_atom": 4.99, "band_gap_eV": 2.09, "gap_is_direct": false, "least_direct_gap_eV": 2.12, "density_g_per_cm3": 2.73, "volume_Å3_per_atom": 11.88, "magnetic_order": "none", "formation_energy_with_spin_orbit_eV_per_atom": -0.103, "band_gap_with_spin_orbit_eV": 2.08, "least_direct_gap_with_spin_orbit_eV": 2.12, "covalent_groups_of_non_metals_per_formula_unit": {"C15H10ClN3O": 1}, "dimensions_of_bonding": 0, "is_polar": false, "nearest_neighbours_Å": {"N–H": 1.02, "C–H": 1.08, "C–O": 1.23, "C–N": 1.32, "C–C": 1.37, "C–Cl": 1.74, "Hg–Br": 2.46}, "neighbours": {"Hg": "3 Br (2 at 2.46 and 1 at 3.40 Å), 1 N at 2.51 Å and 1 O at 2.86 Å", "C1, C2 and C3": "1 H at 1.08 Å, 1 N at 1.32 to 1.33 Å and 1 C at 1.39 Å (N–C–C 120 to 121°)", "C4 and C12": "1 N at 1.34 to 1.39 Å and 2 C at 1.38 to 1.50 Å", "C5": "1 O at 1.23 Å, 1 N at 1.35 Å and 1 C at 1.50 Å", "C6": "2 C at 1.37 and 1.42 Å (122° apart) and 1 Cl at 1.74 Å", "C7, C8, C9, C10, C14 and C15": "1 H at 1.08 Å and 2 C at 1.37 to 1.41 Å (C–C–C 120 to 121°)", "C11 and C13": "3 C at 1.41 to 1.43 Å", "O": "1 C at 1.23 Å and 1 Hg at 2.86 Å (C–O–Hg 106°)", "N1": "2 C at 1.33 Å (118° apart) and 1 Hg at 2.51 Å", "N2": "2 C at 1.32 and 1.34 Å (117° apart)", "N3": "1 H at 1.02 Å and 2 C at 1.35 and 1.39 Å (C–N–C 130°)", "H1, H2, H3, H4, H6, H7, H8, H9 and H10": "1 C at 1.08 Å", "H5": "1 N at 1.02 Å, facing 1 N at 2.03 Å (N–H···N 115°)", "Br1": "1 Hg at 2.46 Å", "Br2": "2 Hg at 2.46 and 3.40 Å (93° apart)", "Cl": "1 C at 1.74 Å"}, "shortest_distances_of_other_pairs_Å": {"Hg–C": 3.39}, "lowest_mixture_of_other_formulas": [{"formula": "C", "share_of_atoms": 0.43}, {"formula": "NH4Br", "space_group": "P-43m", "share_of_atoms": 0.218, "formation_energy_eV_per_atom": -0.6, "structure_is_from": "the Materials Project"}, {"formula": "NH4Cl", "space_group": "P-43m", "share_of_atoms": 0.182, "formation_energy_eV_per_atom": -0.706, "structure_is_from": "the Materials Project"}, {"formula": "C3H3O3N3", "space_group": "C2/c", "share_of_atoms": 0.085, "formation_energy_eV_per_atom": -0.711, "structure_is_from": "the Materials Project"}, {"formula": "HgBr", "space_group": "I4/mmm", "share_of_atoms": 0.049, "formation_energy_eV_per_atom": -0.492, "structure_is_from": "the Materials Project"}, {"formula": "NH4HCO3", "space_group": "Pccn", "share_of_atoms": 0.03, "formation_energy_eV_per_atom": -0.965, "structure_is_from": "the Materials Project"}, {"formula": "Hg", "share_of_atoms": 0.006}], "energy_above_that_mixture_meV_per_atom": 269}, "structure": {"cell": {"a": 7.546, "b": 9.753, "c": 11.426, "alpha": 76.67, "beta": 81.65, "gamma": 74.1}, "sites": [["Hg", "2i", 0.0519, 0.4353, 0.1878], ["C", "2i", 0.0232, 0.7717, 0.2375], ["C", "2i", 0.0344, 0.1061, 0.7098], ["C", "2i", 0.1241, 0.3557, 0.6032], ["C", "2i", 0.1783, 0.2341, 0.5506], ["C", "2i", 0.2874, 0.2393, 0.4301], ["C", "2i", 0.3424, 0.0348, 0.9024], ["C", "2i", 0.3644, 0.8947, 0.8899], ["C", "2i", 0.3915, 0.8155, 0.3757], ["C", "2i", 0.4117, 0.6757, 0.3611], ["C", "2i", 0.4158, 0.275, 0.8311], ["C", "2i", 0.429, 0.1326, 0.8173], ["C", "2i", 0.4479, 0.0631, 0.2985], ["C", "2i", 0.4674, 0.9164, 0.2872], ["C", "2i", 0.4714, 0.8444, 0.7901], ["C", "2i", 0.4944, 0.3692, 0.7443], ["O", "2i", 0.311, 0.3543, 0.3665], ["N", "2i", 0.0245, 0.351, 0.7098], ["N", "2i", 0.1358, 0.1087, 0.6049], ["N", "2i", 0.3493, 0.1056, 0.4025], ["H", "2i", 0.0015, 0.9951, 0.2468], ["H", "2i", 0.1068, 0.773, 0.1518], ["H", "2i", 0.1631, 0.456, 0.5608], ["H", "2i", 0.2973, 0.8219, 0.9562], ["H", "2i", 0.3008, 0.0298, 0.466], ["H", "2i", 0.3132, 0.8458, 0.4573], ["H", "2i", 0.3424, 0.3096, 0.9122], ["H", "2i", 0.3522, 0.6006, 0.4304], ["H", "2i", 0.4838, 0.4781, 0.7564], ["H", "2i", 0.4858, 0.7341, 0.781], ["Br", "2i", 0.1232, 0.7251, 0.6745], ["Br", "2i", 0.243, 0.5448, 0.0178], ["Cl", "2i", 0.1992, 0.095, 0.0239]], "relaxed_in": "r²SCAN+rVV10", "before_relaxation": {"source": "a measured one from the Crystallography Open Database", "space_group": "P-1", "cell": {"a": 7.859, "b": 9.81, "c": 11.526, "alpha": 76.99, "beta": 80.95, "gamma": 75.31}, "sites": [["Hg", "2i", 0.0571, 0.4339, 0.1888], ["C", "2i", 0.0209, 0.7696, 0.2387], ["C", "2i", 0.0313, 0.108, 0.7119], ["C", "2i", 0.1228, 0.3521, 0.6049], ["C", "2i", 0.1738, 0.2333, 0.5533], ["C", "2i", 0.2852, 0.2365, 0.4334], ["C", "2i", 0.349, 0.0297, 0.8971], ["C", "2i", 0.3697, 0.8942, 0.884], ["C", "2i", 0.3902, 0.8166, 0.3765], ["C", "2i", 0.411, 0.6786, 0.3625], ["C", "2i", 0.4151, 0.2721, 0.8251], ["C", "2i", 0.4314, 0.131, 0.8125], ["C", "2i", 0.4465, 0.0616, 0.3034], ["C", "2i", 0.4659, 0.9171, 0.2917], ["C", "2i", 0.4727, 0.8447, 0.7828], ["C", "2i", 0.4928, 0.3645, 0.7414], ["O", "2i", 0.3095, 0.3499, 0.3698], ["N", "2i", 0.023, 0.3517, 0.7097], ["N", "2i", 0.1332, 0.1093, 0.6076], ["N", "2i", 0.346, 0.1032, 0.4071], ["H", "2i", 0.0048, 0.9752, 0.2485], ["H", "2i", 0.0904, 0.7739, 0.1653], ["H", "2i", 0.1588, 0.4355, 0.5657], ["H", "2i", 0.3158, 0.8315, 0.9422], ["H", "2i", 0.3191, 0.0342, 0.4618], ["H", "2i", 0.3235, 0.8448, 0.4448], ["H", "2i", 0.3494, 0.3032, 0.8925], ["H", "2i", 0.3618, 0.6137, 0.4215], ["H", "2i", 0.4825, 0.4572, 0.7528], ["H", "2i", 0.4858, 0.7504, 0.7743], ["Br", "2i", 0.1145, 0.7225, 0.6782], ["Br", "2i", 0.2427, 0.5383, 0.0214], ["Cl", "2i", 0.2103, 0.0879, 0.0197]]}}, "measured": ["Measured at 298 K: a = 7.859 Å, b = 9.810 Å, c = 11.526 Å, α = 76.99°, β = 80.95° and γ = 75.31° (Khavasi and Kavand, CrystEngComm, 2016; COD 7226151). The relaxed volume is 5.9% smaller. In the measured cell, the relaxed fractional coordinates put every atom but H within 0.11 Å of its measured place, and every H within 0.25 Å. A measured place of H is often rough, above all where it was found with X-rays, which hardly see H and put it too near the atom that it is bonded to."], "notes_on_the_results": {"notes": ["DFT reaches this structure both by itself and after a learned potential has taken the relaxation's first steps. No distortion of lower symmetry was looked for, except any that an order of spins or orbitals brings, so the crystal may be unstable against one.", "Its volume ends 6% smaller than in the measured structure from which it began. The calculation leaves out thermal and zero-point expansion.", "Through its 1 O, 1 N and 3 Br, Hg shares an edge with 1 Hg. That count leaves out C and Cl.", "The strongest bonds, judged by their lengths, form separate HgC₁₅ON₃H₁₀Br₂Cl groups, and the shortest contact between those is H–H at 2.40 Å. Between atoms other than H it is Hg–O at 2.86 Å.", "The formation energy is relative to solid Hg, graphite, O₂ molecules, N₂ molecules, H₂ molecules, solid Br₂ and Cl₂ molecules.", "No moments survive from a start with parallel spins.", "The band gap is indirect, from the zone-boundary point k = (0.5, 0, 0) to the zone-boundary point k = (0.5, 0, 0.5). At their nearest, the two edges' k-points lie 0.28 Å⁻¹ apart. The least direct gap lies at the zone-boundary point k = (0.5, 0, 0). Here k is in the reciprocal axes of the conventional cell."]}, "run_times": {"relaxation_and_ground_state": ["The learned potential PET-MAD, first guess at the structure, which DFT may not use (66 atoms): 52 s on 4 vCPUs (AMD EPYC).", "r²SCAN+rVV10 single point, 3 runs (66 atoms): from 10 s (8 k-points) to 32 s (12 k-points, spin-polarised) on 16 vCPUs (Intel Xeon), summing to 65 s.", "r²SCAN+rVV10 relaxation, 5 runs (66 atoms): from 20 s (12 k-points, 2 steps) to 74 s (60 k-points, 2 steps) on 16 vCPUs (Intel Xeon), summing to 3.6 min.", "r²SCAN+rVV10 single point with band energies, 3 runs (66 atoms, 12 k-points): from 37 s (bands at 66 k-points) to 75 s (bands at 15 k-points) on 16 vCPUs, summing to 2.5 min.", "r²SCAN+rVV10+SOC single point with band energies (66 atoms, 8 k-points, bands at 14 k-points): 39 s on 16 vCPUs (Intel Xeon).", "Together these used 2.1 vCPU-hours."]}}